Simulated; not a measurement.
{"formula": "Cd4ZnSe5", "space_group": "R3m", "property": "a calculation that gave no result", "of": {"calculation": "a switching path"}, "method": {"name": "a switching path, for the crystal as relaxed in r²SCAN+rVV10", "program": "The DFT code for the ground state"}, "caution": "The crystal's structure or ground state is in some doubt; see the notes after the results.", "structure": {"cell": {"a": 4.24, "c": 52.336}, "sites": [["Cd", "3a", 0, 0, 0], ["Cd", "3a", 0, 0, 0.1965], ["Cd", "3a", 0, 0, 0.4018], ["Cd", "3a", 0, 0, 0.5983], ["Zn", "3a", 0, 0, 0.7986], ["Se", "3a", 0, 0, 0.0503], ["Se", "3a", 0, 0, 0.2468], ["Se", "3a", 0, 0, 0.4523], ["Se", "3a", 0, 0, 0.6485], ["Se", "3a", 0, 0, 0.8452]], "relaxed_in": "r²SCAN+rVV10", "starting_structure": "a calculated one from the Alexandria database"}, "ground_state": {"method": "r²SCAN+rVV10", "program": "dft", "energy_above_hull_meV_per_atom": 18, "magnetic_order": "none"}, "notes_on_the_results": {"notes": ["The polarisation would be the change from a reference, a non-polar structure halfway to the reversed crystal, and each one that DFT was given couldn't be relaxed, or changed too far as it relaxed. The search found only far references, which take a large shear, or a shift of over 1.2 Å for some atom or 0.56 Å as a root mean square. A real crystal may well not switch by so long a route. Of three far references that were found, DFT was given only the nearest two.", "The remaining notes are on the crystal's structure and ground state.", "At its size, the gap in r²SCAN+rVV10 is typically 20 to 40% too narrow, by our tests, and can be under half the real one."]}, "run_times": {"this_calculation": ["The learned potential PET-OMat, screening of polarisation-switching paths (10 atoms, 3 paths): 22 s on 4 vCPUs (AMD EPYC).", "r²SCAN+rVV10 relaxation, 7 runs (10 atoms): from 12 s (200 k-points, 2 steps) to 22 s (200 k-points, 5 steps) on 16 vCPUs (AMD EPYC), summing to 2.0 min.", "Together these used 33 vCPU-minutes."]}}